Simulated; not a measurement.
{"formula": "V2O5", "space_group": "P1", "property": "effective masses", "method": {"name": "r²SCAN+rVV10 without spin–orbit coupling or phonons, as the bare bands' conductivity masses, averaged over each edge's carriers at 300 K", "program": "The DFT code and BoltzTraP2 26.3.1", "known_error": "We have no test on bands as narrow as its holes', whose masses depend strongly on the functional, and whose real carriers often hop as small polarons, while in our tests the electrons' masses of 12 semiconductors were 8% off HSE06's."}, "notes": ["A carrier's mass is the harmonic mean over directions.", "The distance to the next band is the least at one k-point, among the states within 0.1 eV of the edge.", "Coordinates of k are in the reciprocal axes of the conventional cell.", "The remaining notes are on the crystal's structure and ground state.", "In our tests on thirteen oxides of pentavalent V, the gap in r²SCAN was from 13% narrower than the measured one to 30% wider, and more often wider."], "caution": "The crystal's structure or ground state is in some doubt; see the notes after the results.", "values": {"electron_mass_mₑ": 2.1, "electron_masses_by_direction_mₑ": {"at 2° from [101]": 1.1, "at 14° from the normal to the ac plane": 2.1, "at 15° from [10−1]": 43}, "electron_mass_within_layers_mₑ": 1.4, "electron_density_of_states_mass_mₑ": 4.5, "effective_density_of_conduction_states_at_300_K_per_cm3": 2.4e+20, "conduction_bottom_at": "zone-boundary point k = (0, 0, 0.5)", "distance_to_the_next_conduction_band_eV": 0.35, "hole_mass_mₑ": 4.5, "hole_masses_by_direction_mₑ": {"at 9° from the normal to the ac plane": 2.8, "at 12° from [101]": 5.2, "at 13° from [10−1]": 8.4}, "hole_mass_within_layers_mₑ": 3.7, "hole_density_of_states_mass_mₑ": 6.2, "effective_density_of_valence_states_at_300_K_per_cm3": 3.9e+20, "valence_top_at": "zone-boundary point k = (0.5, 0, −0.5)", "distance_to_the_next_valence_band_eV": 0.2}, "structure": {"cell": {"a": 4.767, "b": 4.918, "c": 5.181, "alpha": 97.99, "beta": 113.46, "gamma": 116.41}, "sites": [["V", "1a", 0, 0, 0], ["V", "1a", 0.3587, 0.642, 0.4557], ["O", "1a", 0.0631, 0.3074, 0.4459], ["O", "1a", 0.1478, 0.8188, 0.2514], ["O", "1a", 0.3292, 0.3987, 0.1058], ["O", "1a", 0.5678, 0.9308, 0.852], ["O", "1a", 0.856, 0.7532, 0.651]], "relaxed_in": "r²SCAN+rVV10", "starting_structure": "a calculated one from the Open Quantum Materials Database"}, "ground_state": {"method": "r²SCAN+rVV10", "program": "dft", "energy_above_hull_meV_per_atom": 105, "magnetic_order": "none"}, "notes_on_the_results": {"notes": ["The remaining notes are on the crystal's structure and ground state.", "The crystal lies 105 meV per atom above another structure of this formula, one from our own calculations in space group P4/n.", "Another structure of this formula, a measured one (COD 2020756) in space group Pmmn, lies 92 meV per atom below the crystal."]}, "run_times": {"this_property": ["r²SCAN+rVV10 single point with band energies, 5 runs (7 atoms, 120 k-points): from 6 s (bands at 297 k-points) to 9 s (bands at 320 k-points) on 16 vCPUs (AMD EPYC), summing to 39 s.", "BoltzTraP2, band interpolation and Boltzmann transport (7 atoms, 5 bands, 813 irreducible k-points): 23 s on 4 vCPUs (AMD EPYC).", "Together these used 12 vCPU-minutes."]}}